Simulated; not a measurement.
{"formula": "PbCeCuS4", "space_group": "P2_1/m", "property": "altermagnetism and spin splitting", "method": {"name": "r²SCAN", "program": "dft", "known_error": "Its classing of a given order agreed with a second analysis for all 137 antiferromagnets in our tests, so it is as sure as the calculated order and structure."}, "notes": ["The values leave out spin–orbit coupling.", "The remaining notes are on the crystal's structure and ground state.", "r²SCAN leaves the 4f electron of trivalent Ce at the Fermi level, which can make an insulator a metal. A partly filled 4f shell has several states in r²SCAN, and a calculation can end in one that is up to 0.1 eV per atom above the lowest."], "caution": "The crystal's structure or ground state is in some doubt; see the notes after the results.", "structure": {"cell": {"a": 6.825, "b": 5.567, "c": 8.349, "beta": 107.44}, "sites": [["Pb", "2e", 0.2113, 0.25, 0.4454], ["Ce", "2e", 0.2368, 0.25, 0.9403], ["Cu", "2e", 0.7388, 0.25, 0.8176], ["S", "2e", 0.9245, 0.25, 0.0922], ["S", "2e", 0.9322, 0.25, 0.6332], ["S", "4f", 0.4811, 0.5149, 0.7708]], "relaxed_in": "r²SCAN", "starting_structure": "a calculated one from the Alexandria database"}, "values": {"is_altermagnet": false, "largest_spin_moment_within_a_sphere_μB": 0.23}, "ground_state": {"method": "r²SCAN", "program": "dft", "energy_above_hull_meV_per_atom": 48, "magnetic_order": "antiferromagnetic", "kind_of_order_is_decided_in_this_method": false}, "notes_on_the_results": {"notes": ["In the calculated order, spins are parallel out to 6.83 Å, and opposed in all of the Ce–Ce pairs at 7.62 Å and in all at 8.35 Å. The real crystal's pattern can be another.", "It isn't an altermagnet, since a translation takes one spin's atoms to the other's, which makes the two spins' bands the same at every k-point. None of the orders that were searched is one.", "The remaining notes are on the crystal's structure and ground state.", "The magnetic order is undecided, since the lowest states are too close to rank with confidence. Only some starts reach its moments, and DFT often gives such a metal moments that the real one lacks, so this one's may not be real.", "Spin–orbit coupling takes the ground state's density of states at the Fermi level from 0.37 to 0.67 per eV per atom. So large a change may come from a sharp peak, and is then unreliable."]}}